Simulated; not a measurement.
{"formula": "Nb9Ni4Si", "space_group": "I4/mcm", "property": "electric field gradients and quadrupole couplings", "method": {"name": "r²SCAN", "program": "our DFT code", "known_error": "In our tests on 74 crystals, 83 quadrupole couplings of various elements lay typically 10% from the measured ones, and within 25% four times in five, though small ones can be far off."}, "notes": ["The gradients are for atoms at rest. Vzz is the tensor's principal value of largest size. A coupling is the size of eQVzz/h, for the isotope's tabulated quadrupole moment Q (Stone, IAEA, INDC(NDS)-0833, 2021). A site's number counts its element's sites in the structure's order."], "caution": "Some of these results are doubtful; see the notes after them.", "structure": {"cell": {"a": 13.101, "c": 5.014}, "sites": [["Nb", "4b", 0, 0.5, 0.25], ["Nb", "16k", 0.0701, 0.2934, 0], ["Nb", "16k", 0.0831, 0.8381, 0], ["Ni", "8e", 0.25, 0.25, 0.25], ["Ni", "8h", 0.131, 0.631, 0], ["Si", "4a", 0, 0, 0.25]], "relaxed_in": "r²SCAN", "starting_structure": "a guess, made by putting other elements into another crystal's structure, and relaxing or resizing it with learned potentials"}, "values": {"sites": {"Nb1": {"Vzz_1e21_V_per_m2": 12.7, "asymmetry": 0.0, "Vzz_axis": "along c (towards a neighbouring Nb)", "isotope": "93Nb", "quadrupole_coupling_size_MHz": 98.1, "highest_NQR_line_MHz": 16.3}, "Nb2": {"Vzz_1e21_V_per_m2": 11.6, "asymmetry": 0.23, "Vzz_axis": "at right angles to c (towards a neighbouring Nb)", "isotope": "93Nb", "quadrupole_coupling_size_MHz": 90.1, "highest_NQR_line_MHz": 15.0}, "Nb3": {"Vzz_1e21_V_per_m2": 2.53, "asymmetry": 0.17, "Vzz_axis": "at right angles to c (towards a neighbouring Nb)", "isotope": "93Nb", "quadrupole_coupling_size_MHz": 19.5, "highest_NQR_line_MHz": 3.25}, "Ni1": {"Vzz_1e21_V_per_m2": 2.45, "asymmetry": 0.62, "isotope": "61Ni", "quadrupole_coupling_size_MHz": 9.61, "highest_NQR_line_MHz": 5.11}, "Ni2": {"Vzz_1e21_V_per_m2": -1.35, "asymmetry": 0.08, "isotope": "61Ni", "quadrupole_coupling_size_MHz": 5.3, "highest_NQR_line_MHz": 2.65}, "Si": {"Vzz_1e21_V_per_m2": 4.01, "asymmetry": 0.0}}}, "ground_state": {"method": "r²SCAN", "program": "our DFT code", "energy_above_hull_meV_per_atom": 29, "magnetic_order": "none"}, "notes_on_the_results": {"notes": ["By Löwdin's projections, Nb1's d orbitals hold 4.40 electrons, and dxy + dx²−y² − (dxz + dyz)/2 − dz² is −0.28, with z along the axis of Vzz; Nb2's d orbitals hold 4.39 electrons, and dxy + dx²−y² − (dxz + dyz)/2 − dz² is −0.31, with z along the axis of Vzz; Nb3's d orbitals hold 4.39 electrons, and dxy + dx²−y² − (dxz + dyz)/2 − dz² is −0.11, with z along the axis of Vzz. These counts move charge from anions to cations, so they compare only between sites with like neighbours, and to about 0.03 electron. A positive imbalance makes Vzz more positive, but uneven p orbitals, which aren't counted, often outweigh it.", "The gradient at Ni1 and Ni2 is less sure than the known error says. In our repeats of gradients over 0.3 × 10²¹ V/m² that passed our other checks, our DFT code's and VASP's sizes differed by over a quarter at 17 of 48 sites of Ni and 12 of 44 of Ir, against 4% of all others.", "At Ni1, Ni2 and Si, a coarser mesh of k-points may change the gradient by up to a quarter, or by 0.04 × 10²¹ V/m² where it is small."]}, "run_times": {"this_property": ["Our DFT code, r²SCAN single point with electric field gradients, 2 runs (28 atoms): 41 s (160 k-points) and 51 s (320 k-points) on 16 vCPUs (Intel Xeon).", "Our DFT code, r²SCAN single point (28 atoms, 320 k-points): 23 s on 16 vCPUs (AMD EPYC).", "Together these used 31 vCPU-minutes."]}}